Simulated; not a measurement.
{"series": "the step H in the O vacancy + H on a nearby anion → the vacancy + H₂, in a cell of charge +2, at the O vacancy of amorphous InGaZnO₄ in a stack of amorphous HfO₂ on amorphous InGaZnO₄, by its depth at interface 1, amorphous InGaZnO₄ under amorphous HfO₂", "what_changes": "its depth, and with it the local bonds and strain, which differ from site to site", "about": "These values are gathered from the members' own records, and the series may have further members that aren't given here. A pair of members is compared in the methods that have both. The methods disagree on it if two put it in opposite orders, each by more than any stated margin, and it's otherwise too close to tell if one is within that margin. Signs are counted likewise. A percentage is null where the mean size is within the margin. Agreement between methods doesn't show that they're right.", "quantities": [{"quantity": "the barrier from the start, in eV", "methods_and_checks": ["Plane-wave PAW DFT, with waves that fade out about a cutoff of 510 eV and end at 561, the one k-point (¼, ¼, ¼) and 0.01 eV of Gaussian smearing. A learned potential proposed each route, and r²SCAN and HSE06 each relaxed its ends and its elastic band, unless a member's note says otherwise. The other hybrids are single points on HSE06's path, and the other functionals on r²SCAN's. Each member has its own lowest route, so the partner atoms can differ, as well as what the series changes. A route has a start and an end. Each is this route's own local minimum, with the reactants or the products side by side, and their lowest form can lie well under it. Against 10 measured activation energies of H₂'s reaction with dangling bonds and of the H's loss, with zero-point terms, HSE06 was 0.35 eV off on average (16% of their size). That missed our marks, but beat predicting no change between like cases. The others' mean misses were: HISS 0.36 eV (17%), r²SCAN 0.39 eV (18%). At the Si and Ge of a channel, its barriers counted from H₂ in the gas were on average 0.33 eV too low (21%), and its energies to free an H atom 0.48 eV too high (18%). Some of the measured barriers count from H₂ dissolved in the oxide, which could move that first error by 0.1 eV (6%) either way. Those are all in Si, SiGe, SiC or SiO₂, and no other material's, passivant's or step's energy was checked."], "members": [{"member": "at a depth of 0.8 Å (O257, which was bonded to two Zn, one Ga and one Hf)", "note": "The two paths differ in whether In33–O114 changes, so some of the functionals' spread may come from that.", "HSE06": 1.45, "HISS": 1.47, "r²SCAN": 1.43}, {"member": "at a depth of 1.0 Å (O213, which was bonded to two In and one Hf)", "note": "The two paths differ in whether Hf172–O242 changes, so some of the functionals' spread may come from that.", "HSE06": 2.21, "HISS": 2.35, "r²SCAN": 2.11}, {"member": "at a depth of 2.4 Å (O227, which was bonded to two In, one Ga and one Zn)", "note": "The two paths differ in whether In34–O95 changes, so some of the functionals' spread may come from that.", "HSE06": 1.0, "HISS": 1.07, "r²SCAN": 0.91}, {"member": "at a depth of 6.3 Å (O65, which was bonded to two Ga and one In)", "note": "In HSE06 and r²SCAN the end reacted as it relaxed, so it was relaxed again with Ga17–H261, Ga9–H261 and In25–H261 held apart, at about a learned potential's distance. It is no minimum, and energies that count from it depend on that distance. In HSE06 and r²SCAN the end's H₂ is stretched, so it is bound to the site and not free. In HSE06 and r²SCAN the program warned that the band's barrier is doubtful. In HSE06 and r²SCAN no point of the path is higher than its end, which stands for the top.", "HSE06": 1.62, "HISS": 1.59, "r²SCAN": 1.56}], "agreement": {"margin": 0.05, "all methods": {"on_each_member's_sign": {"agree": 4, "disagree": 0}, "on_each_pair's_order": {"agree": 6, "disagree": 0}}, "HISS against HSE06": {"on_each_member's_sign": {"agree": 4, "disagree": 0}, "on_each_pair's_order": {"agree": 6, "disagree": 0}, "mean_difference": 0.05, "mean_absolute_difference_as_percent_of_the_mean_size": 4.1, "mean_absolute_difference_in_changes_between_members_as_percent_of_their_mean_size": 14.7}, "r²SCAN against HSE06": {"on_each_member's_sign": {"agree": 4, "disagree": 0}, "on_each_pair's_order": {"agree": 6, "disagree": 0}, "mean_difference": -0.0675, "mean_absolute_difference_as_percent_of_the_mean_size": 4.3, "mean_absolute_difference_in_changes_between_members_as_percent_of_their_mean_size": 7.1}}}, {"quantity": "the reverse barrier, in eV", "methods_and_checks": ["Plane-wave PAW DFT, with waves that fade out about a cutoff of 510 eV and end at 561, the one k-point (¼, ¼, ¼) and 0.01 eV of Gaussian smearing. A learned potential proposed each route, and r²SCAN and HSE06 each relaxed its ends and its elastic band, unless a member's note says otherwise. The other hybrids are single points on HSE06's path, and the other functionals on r²SCAN's. Each member has its own lowest route, so the partner atoms can differ, as well as what the series changes. A route has a start and an end. Each is this route's own local minimum, with the reactants or the products side by side, and their lowest form can lie well under it. Against 10 measured activation energies of H₂'s reaction with dangling bonds and of the H's loss, with zero-point terms, HSE06 was 0.35 eV off on average (16% of their size). That missed our marks, but beat predicting no change between like cases. The others' mean misses were: HISS 0.36 eV (17%), r²SCAN 0.39 eV (18%). At the Si and Ge of a channel, its barriers counted from H₂ in the gas were on average 0.33 eV too low (21%), and its energies to free an H atom 0.48 eV too high (18%). Some of the measured barriers count from H₂ dissolved in the oxide, which could move that first error by 0.1 eV (6%) either way. Those are all in Si, SiGe, SiC or SiO₂, and no other material's, passivant's or step's energy was checked."], "members": [{"member": "at a depth of 0.8 Å (O257, which was bonded to two Zn, one Ga and one Hf)", "note": "The two paths differ in whether In33–O114 changes, so some of the functionals' spread may come from that.", "HSE06": 0.45, "HISS": 0.51, "r²SCAN": 0.49}, {"member": "at a depth of 1.0 Å (O213, which was bonded to two In and one Hf)", "note": "The two paths differ in whether Hf172–O242 changes, so some of the functionals' spread may come from that.", "HSE06": 0.6, "HISS": 0.73, "r²SCAN": 0.55}, {"member": "at a depth of 2.4 Å (O227, which was bonded to two In, one Ga and one Zn)", "note": "The two paths differ in whether In34–O95 changes, so some of the functionals' spread may come from that.", "HSE06": 0.57, "HISS": 0.52, "r²SCAN": 0.64}, {"member": "at a depth of 6.3 Å (O65, which was bonded to two Ga and one In)", "note": "In HSE06 and r²SCAN the end reacted as it relaxed, so it was relaxed again with Ga17–H261, Ga9–H261 and In25–H261 held apart, at about a learned potential's distance. It is no minimum, and energies that count from it depend on that distance. In HSE06 and r²SCAN the end's H₂ is stretched, so it is bound to the site and not free. In HSE06 and r²SCAN the program warned that the band's barrier is doubtful. In HSE06 and r²SCAN no point of the path is higher than its end, which stands for the top.", "HSE06": 0.0, "HISS": 0.0, "r²SCAN": 0.0}], "agreement": {"margin": 0.05, "all methods": {"on_each_member's_sign": {"agree": 3, "disagree": 0, "too_close_to_tell": 1}, "on_each_pair's_order": {"agree": 4, "disagree": 1, "too_close_to_tell": 1}}, "HISS against HSE06": {"on_each_member's_sign": {"agree": 3, "disagree": 0, "too_close_to_tell": 1}, "on_each_pair's_order": {"agree": 4, "disagree": 0, "too_close_to_tell": 2}, "mean_difference": 0.035, "mean_absolute_difference_as_percent_of_the_mean_size": 14.8, "mean_absolute_difference_in_changes_between_members_as_percent_of_their_mean_size": 31.2}, "r²SCAN against HSE06": {"on_each_member's_sign": {"agree": 3, "disagree": 0, "too_close_to_tell": 1}, "on_each_pair's_order": {"agree": 5, "disagree": 0, "too_close_to_tell": 1}, "mean_difference": 0.015, "mean_absolute_difference_as_percent_of_the_mean_size": 9.9, "mean_absolute_difference_in_changes_between_members_as_percent_of_their_mean_size": 20.8}}}, {"quantity": "the reaction energy, in eV", "methods_and_checks": ["Plane-wave PAW DFT, with waves that fade out about a cutoff of 510 eV and end at 561, the one k-point (¼, ¼, ¼) and 0.01 eV of Gaussian smearing. A learned potential proposed each route, and r²SCAN and HSE06 each relaxed its ends and its elastic band, unless a member's note says otherwise. The other hybrids are single points on HSE06's path, and the other functionals on r²SCAN's. Each member has its own lowest route, so the partner atoms can differ, as well as what the series changes. A route has a start and an end. Each is this route's own local minimum, with the reactants or the products side by side, and their lowest form can lie well under it. Against 10 measured activation energies of H₂'s reaction with dangling bonds and of the H's loss, with zero-point terms, HSE06 was 0.35 eV off on average (16% of their size). That missed our marks, but beat predicting no change between like cases. The others' mean misses were: HISS 0.36 eV (17%), r²SCAN 0.39 eV (18%). At the Si and Ge of a channel, its barriers counted from H₂ in the gas were on average 0.33 eV too low (21%), and its energies to free an H atom 0.48 eV too high (18%). Some of the measured barriers count from H₂ dissolved in the oxide, which could move that first error by 0.1 eV (6%) either way. Those are all in Si, SiGe, SiC or SiO₂, and no other material's, passivant's or step's energy was checked."], "members": [{"member": "at a depth of 0.8 Å (O257, which was bonded to two Zn, one Ga and one Hf)", "note": "The two paths differ in whether In33–O114 changes, so some of the functionals' spread may come from that.", "HSE06": 1.0, "HISS": 0.97, "r²SCAN": 0.94}, {"member": "at a depth of 1.0 Å (O213, which was bonded to two In and one Hf)", "note": "The two paths differ in whether Hf172–O242 changes, so some of the functionals' spread may come from that.", "HSE06": 1.61, "HISS": 1.63, "r²SCAN": 1.56}, {"member": "at a depth of 2.4 Å (O227, which was bonded to two In, one Ga and one Zn)", "note": "The two paths differ in whether In34–O95 changes, so some of the functionals' spread may come from that.", "HSE06": 0.43, "HISS": 0.54, "r²SCAN": 0.27}, {"member": "at a depth of 6.3 Å (O65, which was bonded to two Ga and one In)", "note": "In HSE06 and r²SCAN the end reacted as it relaxed, so it was relaxed again with Ga17–H261, Ga9–H261 and In25–H261 held apart, at about a learned potential's distance. It is no minimum, and energies that count from it depend on that distance. In HSE06 and r²SCAN the end's H₂ is stretched, so it is bound to the site and not free. In HSE06 and r²SCAN the program warned that the band's barrier is doubtful. In HSE06 and r²SCAN no point of the path is higher than its end, which stands for the top.", "HSE06": 1.62, "HISS": 1.59, "r²SCAN": 1.56}], "agreement": {"margin": 0.05, "all methods": {"on_each_member's_sign": {"agree": 4, "disagree": 0}, "on_each_pair's_order": {"agree": 5, "disagree": 0, "too_close_to_tell": 1}}, "HISS against HSE06": {"on_each_member's_sign": {"agree": 4, "disagree": 0}, "on_each_pair's_order": {"agree": 5, "disagree": 0, "too_close_to_tell": 1}, "mean_difference": 0.0175, "mean_absolute_difference_as_percent_of_the_mean_size": 4.1, "mean_absolute_difference_in_changes_between_members_as_percent_of_their_mean_size": 11.2}, "r²SCAN against HSE06": {"on_each_member's_sign": {"agree": 4, "disagree": 0}, "on_each_pair's_order": {"agree": 5, "disagree": 0, "too_close_to_tell": 1}, "mean_difference": -0.0825, "mean_absolute_difference_as_percent_of_the_mean_size": 7.1, "mean_absolute_difference_in_changes_between_members_as_percent_of_their_mean_size": 7.9}}}]}